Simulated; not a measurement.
{"formula": "LiPtGa2", "space_group": "Fm-3m", "property": "phonon-limited electrical resistivity", "method": {"name": "Harmonic phonons and their coupling to the electrons by linear response in PBEsol, with spin–orbit coupling, and then the Boltzmann equation, whose result our own script scales to the converged plasma energy", "program": "dft", "known_error": "In our tests on 16 heavy metals it gave 0.6 to 1.3 times the measured resistivities, and typically 0.85 times."}, "notes": ["The mesh of phonons stands for a supercell 13 Å wide. The electrons' smearing of 0.4 eV, with which the phonons were calculated, can hide a weak charge-density wave. For the sums over the Fermi surface, the phonons and their coupling were interpolated onto a much denser mesh.", "The wire is a square one along an edge of the cubic cell, whose walls scatter every electron diffusely. Wires in other directions may differ: in our two tests on cubic metals, they gave up to 7% more in NiAl, and about twice as much in ReO₃.", "In our tests on 19 superconductors, which were without spin–orbit coupling, λ in PBEsol missed the value inferred from experiment by a factor of 1.4 on average.", "It's in PBEsol since we don't run r²SCAN's linear response with spin–orbit coupling."], "caution": "Some of these results are doubtful; see the notes after them.", "values": {"resistivity_300K_microohm_cm": 12, "resistivity_rise_300K_percent_per_K": 0.35, "resistivity_77K_microohm_cm": 2.3, "resistivity_of_8nm_wire_along_best_of_three_axes_300K_microohm_cm": 25, "current_weighted_mean_free_path_300K_nm": 10, "drude_lifetime_300K_fs": 9.4, "electronic_thermal_conductivity_by_wiedemann_franz_300K_W_per_m_K": 62, "plasma_energy_eV": 6.6, "root_mean_square_fermi_speed_1e6_m_per_s": 1.02, "states_of_both_spins_at_fermi_level_per_eV_per_atom": 0.23, "electron_phonon_coupling_lambda": 0.45, "transport_electron_phonon_coupling": 0.44, "phonon_energy_below_which_half_of_the_transport_coupling_lies_meV": 10, "phonon_energy_below_which_half_of_the_resistivity_at_77K_lies_meV": 8.1}, "structure": {"cell": {"a": 6.103}, "sites": [["Li", "4a", 0, 0, 0], ["Pt", "4b", 0.5, 0.5, 0.5], ["Ga", "8c", 0.25, 0.25, 0.25]], "relaxed_in": "r²SCAN", "starting_structure": "a measured one from the Crystallography Open Database"}, "ground_state": {"method": "r²SCAN", "program": "dft", "energy_above_hull_meV_per_atom": 14, "magnetic_order": "none"}, "notes_on_the_results": {"notes": ["The values aren't for the structure given, but for the one to which it relaxes again in PBEsol without spin–orbit coupling, where its volume is 0.9% smaller.", "In μΩ cm, the resistivity is 1207 times the transport coupling, λ_tr, over the square of the plasma energy in eV, times 0.97 for how fully 300 K excites the phonons, and times 1.00 for the rest: the current favours the states that scatter least, and the bands change within kT of the Fermi level. The rise with temperature and the value at 77 K are by Ziman's formula, which at 77 K lay 10 to 80% above the full Boltzmann equation in our tests.", "The mean free path isn't scaled to the converged plasma energy, and its convergence with the mesh for the Fermi surface wasn't checked. With an eighth of the points on the mesh for the Fermi surface, the resistivity comes out 2% lower, and the wire's differs by 1%. The full mesh's density of states is within 3% of the converged one. The phonons' own mesh wasn't refined. The phonons were calculated directly at none of the wavevectors that would double the primitive cell, so an instability there could be missed."]}, "run_times": {"this_property": ["PBEsol single point (4 atoms, 6×6×6 k-mesh): 5 s on 4 vCPUs (Intel Xeon).", "PBEsol relaxation, 2 runs (4 atoms, 4 steps): 6 s (9×9×9 k-mesh) and 9 s (16×16×16 k-mesh) on 4 vCPUs (Intel Xeon).", "PBEsol+SOC DFPT electron–phonon coupling with its ground state, Boltzmann resistivity and Eliashberg equations (4 atoms, 9×9×9 k-mesh, 3×3×3 q-mesh, 24×24×24 fine k- and q-mesh): 11 min on 60 vCPUs (AMD EPYC).", "Together these used 11 vCPU-hours."]}}